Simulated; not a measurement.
{"title": "On InF₃(01-12), one In atom takes 1 N₂H₄", "sort": "ligand addition", "process": "A model of a step in thermal atomic layer etching. Materials and reagents are varied systematically, so this pair needn't be a known or workable etch.", "surface": "InF₃(01-12). The reacting atom is one of the top In atoms, chosen for its low coordination. It starts with 6 F as neighbours, of which no F is terminal.", "notation": "Each energy is that of its equation's right side less the left, so it's negative where energy is released. What isn't in square brackets is a gas.", "series": [{"series": "On fluorides and fluorinated surfaces, a metal atom takes 1 N₂H₄", "what_changes": "the surface", "here": "InF₃(01-12)"}, {"series": "On InF₃(01-12), one In atom takes 1 of a neutral base", "what_changes": "the ligand", "here": "N₂H₄"}, {"series": "On InF₃(01-12), one In atom takes one N₂H₄ after another", "what_changes": "their number", "here": 1}], "method": {"slab": "The slab was cut from the crystal, at r²SCAN+rVV10's lattice, as a stoichiometric and nonpolar one whose ending the learned potential PET-MAD chose. Both its sides were relaxed in r²SCAN+rVV10 before its lowest atoms were held. As it relaxed, the face rebuilt itself, so that its top octahedra share edges in pairs, and none has a terminal F. For this record DFT relaxed all but the 24 held atoms of the slab's 96 (In₂₄F₇₂), in a periodic cell of 11.46 by 11.74 Å at 61° (1.17 nm²) that is 30 Å high.", "dft": "Plane-wave PAW DFT in our DFT code, with a cutoff of 570 eV (around which the plane waves fade out), the Γ point alone, Gaussian smearing of 0.02 eV and a dipole correction. Each gas is one molecule in a box, at the same cutoff. Structures were converged on r²SCAN+rVV10's own forces, to 0.03 eV/Å unless a doubt says otherwise, by our optimiser, in which a learned potential only chooses the next point. Each energy is then a single point with a search for lower electronic states, magnetic ones included. The values in HSE06-D3(BJ), rev-vdW-DF2, RPBE and ωB97M-V are such single points on r²SCAN+rVV10's structures, and not those methods' own minima or saddles. RPBE has no dispersion term, so can put a state that dispersion binds, as it does a large adsorbed molecule, far too high.", "search": "Each changed surface was searched with the potential PET-MAD-S 1.6, learned from r²SCAN without spin, with D3(BJ) added, in 144 to 480 relaxations from random starts, short hot dynamics, ligands placed anew and hops of anions. Only forms in which every ligand is whole and bonded to the reacting atom, and no other metal atom has moved by over 1.6 Å, were counted. Those counts include a deeper search, from new starts and with more moves of anions, for the surface without its In atom and 3 F. The vacancy was also searched without the limit on moves, which found nothing over 0.1 eV below the given form. More starts were then made from these states' forms and their relatives' (with other ligands, or more or fewer, on this slab or a like one), and most were first relaxed and ranked with a second learned potential. Such a start led DFT to the given form of [the surface with 1 N₂H₄ on its In atom] and [the surface without its In atom and 3 F]. This record's counts and times leave out that ranking, and the starts that weren't kept. Molecules' shapes and spins were searched with the learned potential OrbMol-v2. DFT relaxed the lowest one or few of each, and its own lowest is given. A lower form may exist.", "crystal": "The bulk crystal is InF₃ in the space group R-3c, relaxed in r²SCAN+rVV10, with a 5×5×5 mesh of k-points."}, "known_errors": ["This sort of step hasn't been checked against measurements on surfaces.", "A search with twice the effort and another seed led DFT to a form of one of the changed surfaces over 0.1 eV lower in 11 of 46 repeated cases (by up to 1.33 eV). Those repeats were made without any deeper search. On halides, slabs with 1.5 to 2.1 times the atoms changed 12 cases' energies by 0.076 eV on average (2.1% of their mean size), and by at most 0.22. VASP, on the same structures and where it found the same total moments, changed 26 cases' energies by 0.035 eV on average (1.3% of their mean size), and by at most 0.18. A finer k-mesh changed 24 cases' energies by 0.007 eV on average (0.2% of their mean size), and by at most 0.08.", "With two or more ligands on the atom, one search alone can miss a far lower form. ", "Molecules and crystals passed our check of the changes between like cases, against measured or tabulated enthalpies, which include the vibrations that these energies lack. r²SCAN+rVV10's mean errors, with their shares of the enthalpies' mean size, were 0.17 eV (5%) for 19 sublimations of halides, 0.10 eV (9%) for 13 gaseous dimers and adducts, 0.31 eV (33%) for 9 gas reactions that each exchange two to four F for Cl (half of it from InF₃ alone) and 0.33 eV (35%) for 4 reactions that form gaseous acetylacetonates. In the first two groups its values mostly lie above the enthalpies. On r²SCAN+rVV10's structures the four shares were 4, 8, 50 and 52% in HSE06-D3(BJ); 11, 10, 39 and 46% in rev-vdW-DF2; 43, 42, 41 and 53% in RPBE; 4, 5, 35 and 24% in ωB97M-V.", "Energies are electronic ones, extrapolated to no smearing, with no zero-point, thermal or entropy terms and no spin–orbit coupling. They hold for this slab and coverage, and the slab's size wasn't varied for this case.", "These are differences between minima. No barrier was calculated, nor any decomposition of the ligands, and each gas is the one written molecule, though some would condense or form larger ones."], "values": [{"quantity": "energy to take up the last ligand", "definition": "[the starting surface] + N₂H₄ → [the surface with 1 N₂H₄ on its In atom]", "eV": {"r²SCAN+rVV10": -1.91, "HSE06-D3(BJ)": -1.62, "rev-vdW-DF2": -1.7, "ωB97M-V": -1.8}}, {"quantity": "energy for the atom to leave with its ligands", "definition": "[the surface with 1 N₂H₄ on its In atom] → [the surface without its In atom and 3 F] + InF₃(N₂H₄)", "eV": {"r²SCAN+rVV10": 5.14, "HSE06-D3(BJ)": 4.49, "rev-vdW-DF2": 4.1, "RPBE": 2.06, "ωB97M-V": 4.9}, "agreement": "The 4 methods with dispersion agree on the sign, and span 1.04 eV, or 20% of r²SCAN+rVV10's value. RPBE, without dispersion, has the same sign as r²SCAN+rVV10."}, {"quantity": "energy for the atom to leave as its plain halide", "definition": "[the starting surface] → [the surface without its In atom and 3 F] + InF₃", "eV": {"r²SCAN+rVV10": 4.86, "HSE06-D3(BJ)": 4.41, "rev-vdW-DF2": 3.85, "RPBE": 2.49, "ωB97M-V": 4.68}, "agreement": "The 4 methods with dispersion agree on the sign, and span 1.01 eV, or 21% of r²SCAN+rVV10's value. RPBE, without dispersion, has the same sign as r²SCAN+rVV10."}, {"quantity": "energy of the whole removal from this site", "definition": "[the starting surface] + N₂H₄ → [the surface without its In atom and 3 F] + InF₃(N₂H₄)", "eV": {"r²SCAN+rVV10": 3.23, "HSE06-D3(BJ)": 2.87, "rev-vdW-DF2": 2.39, "RPBE": 1.33, "ωB97M-V": 3.11}, "agreement": "The 4 methods with dispersion agree on the sign, and span 0.84 eV, or 26% of r²SCAN+rVV10's value. RPBE, without dispersion, has the same sign as r²SCAN+rVV10."}, {"quantity": "energy of the whole removal from the bulk crystal", "definition": "[one In atom's share of the bulk crystal] + N₂H₄ → InF₃(N₂H₄)", "eV": {"r²SCAN+rVV10": 2.04, "HSE06-D3(BJ)": 1.79, "rev-vdW-DF2": 1.48, "RPBE": 0.79, "ωB97M-V": 1.94}, "agreement": "The 4 methods with dispersion agree on the sign, and span 0.56 eV, or 27% of r²SCAN+rVV10's value. RPBE, without dispersion, has the same sign as r²SCAN+rVV10."}], "states": {"about": "All of these are r²SCAN+rVV10's, unless a key names another method. An atom's number is its place in the cell, and a bonded neighbour is any atom within about 1.3 times the sum of the covalent radii. A slab's gap and edges are those of the whole thin slab at its k-points, surface states and underside included, so they aren't the material's own. Where a molecule has no bound empty level, its LUMO is a state of its box. The dipole is the whole cell's, and is positive where its positive end is on top. Numbers differ from state to state. Positions are those of the reacting atom, its ligands and their bonded neighbours, or of the atoms around a vacancy, with the vacuum along +z.", "each": [{"state": "the starting surface", "formula": "In₂₄F₇₂", "bonded_neighbours_Å": {"In22": "F41 2.08, F42 2.08, F74 2.09, F86 2.09, F88 2.10, F91 2.13"}, "bonds_that_tie_it_to_the_surface_Å": {"In22": [2.08, 2.08, 2.09, 2.09, 2.1, 2.13]}, "bader_charges_e": {"In22": 2.23}, "gap_eV": {"r²SCAN+rVV10": 4.75, "HSE06-D3(BJ)": 6.19}, "band_edges_from_the_vacuum_eV": {"r²SCAN+rVV10": {"highest_filled": -9.62, "lowest_empty": -4.87}, "HSE06-D3(BJ)": {"highest_filled": -10.73, "lowest_empty": -4.55}}, "dipole_e_Å": -0.01, "positions_Å": "In22 2.01 -0.08 14.93; F41 0.46 1.10 15.64; F42 1.37 0.62 13.08; F74 3.32 1.38 15.64; F86 3.42 -1.03 13.72; F88 0.45 -1.48 14.90; F91 3.22 -1.28 16.20"}, {"state": "the surface with 1 N₂H₄ on its In atom", "formula": "In₂₄N₂H₄F₇₂", "other_starts_relaxed_by_dft_lie_higher_by_eV": [0.38, 0.42, 0.42, 0.43], "bonded_neighbours_Å": {"In22": "F86 2.07, F74 2.11, F42 2.11, F88 2.12, F41 2.15, F91 2.37, N97 2.32"}, "bonds_that_tie_it_to_the_surface_Å": {"In22": [2.07, 2.11, 2.11, 2.12, 2.15, 2.37]}, "ligands'_bonds_to_metal_atoms_Å": ["N₂H₄: N97–In22 2.32, N98–In23 2.33"], "rise_from_its_starting_place_Å": -0.02, "bader_charges_e": {"In22": 2.19, "N97": -0.74, "sum over the ligands": 0.25}, "gap_eV": {"r²SCAN+rVV10": 4.56, "HSE06-D3(BJ)": 5.76}, "band_edges_from_the_vacuum_eV": {"r²SCAN+rVV10": {"highest_filled": -8.27, "lowest_empty": -3.71}, "HSE06-D3(BJ)": {"highest_filled": -9.13, "lowest_empty": -3.38}}, "dipole_e_Å": 0.74, "positions_Å": "In22 1.98 -0.25 14.91; In23 -1.29 -2.44 14.92; F41 0.35 0.99 15.57; F42 1.51 0.69 13.08; F74 3.26 1.29 15.57; F86 3.39 -1.17 13.70; F88 0.53 -1.61 14.17; F91 3.64 -1.33 16.21; N97 1.14 -1.42 16.73; N98 -0.30 -1.43 16.77; H99 1.54 -1.14 17.61; H100 1.46 -2.37 16.51; H101 -0.62 -0.46 16.71; H102 -0.65 -1.83 17.63"}, {"state": "N₂H₄", "formula": "N₂H₄", "other_starts_relaxed_by_dft_lie_higher_by_eV": [0.12], "bader_charges_e": {"N1": -0.69}}, {"state": "the surface without its In atom and 3 F", "formula": "In₂₃F₆₉", "other_starts_relaxed_by_dft_lie_higher_by_eV": [0.22, 0.49, 0.71, 0.75], "bonded_neighbours_Å": {"F41": "In21 2.05, In8 2.10", "In21": "F40 1.93, F34 2.05, F41 2.05, F81 2.09, F69 2.09", "F40": "In21 1.93", "F84": "In9 2.07, In23 2.17", "F72": "In20 2.10, In17 2.14", "In23": "F59 2.07, F75 2.09, F68 2.10, F87 2.10, F74 2.15, F84 2.17", "F87": "In23 2.10, In9 2.14", "In9": "F84 2.07, F77 2.09, F82 2.10, F88 2.10, F43 2.10, F87 2.14"}, "gap_eV": {"r²SCAN+rVV10": 3.93, "HSE06-D3(BJ)": 5.39}, "dipole_e_Å": -0.36, "positions_Å": "In9 -5.19 -0.58 14.92; In21 -0.12 1.24 14.42; In23 -7.16 -3.26 14.96; F40 -0.06 1.31 16.34; F41 1.30 0.51 13.12; F72 3.00 3.24 15.85; F84 -6.94 -1.30 14.07; F87 -6.02 -2.05 16.24"}, {"state": "InF₃(N₂H₄)", "formula": "InN₂H₄F₃", "other_starts_relaxed_by_dft_lie_higher_by_eV": [0.04], "bonded_neighbours_Å": {"In1": "F2 1.94, F4 1.95, F3 1.97, N5 2.27"}, "bader_charges_e": {"In1": 2.03, "F2": -0.72, "F3": -0.74, "N5": -0.77}, "homo_lumo_gap_eV": {"r²SCAN+rVV10": 5.12, "HSE06-D3(BJ)": 6.24}, "positions_Å": "In1 7.81 7.79 8.94; F2 8.25 7.01 10.67; F3 8.24 9.67 8.59; F4 6.29 7.07 7.95; N5 9.39 7.15 7.45; N6 10.35 8.21 7.30; H7 9.89 6.31 7.73; H8 8.88 6.94 6.59; H9 10.69 8.23 6.34; H10 9.85 9.08 7.48"}, {"state": "InF₃", "formula": "InF₃", "bonded_neighbours_Å": {"In1": "F4 1.92, F3 1.92, F2 1.92"}, "bader_charges_e": {"In1": 2.05, "F4": -0.68}}]}, "run_times": ["r²SCAN+rVV10 relaxation in our DFT code, with the learned potential PET-MAD choosing the steps, 16 runs (92 to 102 atoms): 27 to 196 s each on 16 vCPUs (AMD EPYC, AMD EPYC 9755, Intel Xeon).", "r²SCAN+rVV10 single point in our DFT code, with a search for lower electronic states, 16 runs (92 to 102 atoms): 34 to 154 s each on 16 vCPUs (AMD EPYC, AMD EPYC 9755, Intel Xeon).", "search for low forms with the learned potential PET-MAD and D3(BJ), 5 runs (92 to 102 atoms): 1,025 to 2,732 s each on 16 vCPUs (AMD EPYC, Intel Xeon).", "search for low forms with the learned potential PET-MAD and D3(BJ) (96 atoms): 1,426 s on 32 vCPUs (AMD EPYC).", "rev-vdW-DF2 single point in our DFT code, with a search for lower electronic states, 4 runs (92 to 102 atoms): 29 to 92 s each on 16 vCPUs (AMD EPYC, AMD EPYC 9755).", "RPBE single point in our DFT code, with a search for lower electronic states, 4 runs (92 to 102 atoms): 19 to 62 s each on 16 vCPUs (AMD EPYC, AMD EPYC 9755).", "HSE06-D3(BJ) single point in our DFT code, with a search for lower electronic states, 2 runs (92 to 96 atoms): 15 s each on one H200.", "ωB97M-V single point in our DFT code, with a search for lower electronic states, 2 runs (92 to 96 atoms): 20 to 52 s each on one H200.", "HSE06-D3(BJ) single point in our DFT code, with a search for lower electronic states, 2 runs (92 to 102 atoms): 12 to 15 s each on one H100.", "ωB97M-V single point in our DFT code, with a search for lower electronic states, 2 runs (92 to 102 atoms): 25 to 33 s each on one H100.", "search for a molecule's low forms with the learned potential OrbMol-v2, 3 runs (4 to 10 atoms): 19 to 20 s each on 8 vCPUs (AMD EPYC).", "r²SCAN+rVV10 relaxation of a molecule in our DFT code, with the learned potential OrbMol-v2 choosing the steps, 5 runs (4 to 10 atoms): 20 to 67 s each on 16 vCPUs (AMD EPYC, Intel Xeon).", "r²SCAN+rVV10 single point of a molecule in our DFT code, with a search for lower electronic states, 5 runs (4 to 10 atoms): 27 to 87 s each on 8 vCPUs (AMD EPYC, AMD EPYC 9755).", "rev-vdW-DF2 single point of a molecule in our DFT code, with a search for lower electronic states, 3 runs (4 to 10 atoms): 21 to 68 s each on 8 vCPUs (AMD EPYC, AMD EPYC 9755).", "RPBE single point of a molecule in our DFT code, with a search for lower electronic states, 3 runs (4 to 10 atoms): 11 to 24 s each on 8 vCPUs (AMD EPYC, AMD EPYC 9755).", "HSE06-D3(BJ) single point of a molecule in our DFT code, with a search for lower electronic states, 2 runs (4 to 6 atoms): 21 to 23 s each on 8 vCPUs (AMD EPYC).", "ωB97M-V single point of a molecule in our DFT code, with a search for lower electronic states, 2 runs (4 to 6 atoms): 58 to 74 s each on 8 vCPUs (AMD EPYC).", "HSE06-D3(BJ) single point of a molecule in our DFT code, with a search for lower electronic states (10 atoms): 44 s on 16 vCPUs (Intel Xeon 6975P-C).", "ωB97M-V single point of a molecule in our DFT code, with a search for lower electronic states (10 atoms): 171 s on 16 vCPUs (AMD EPYC 9755).", "r²SCAN+rVV10 single point of the bulk crystal in our DFT code, with a search for lower electronic states (8 atoms): 4 s on 16 vCPUs (AMD EPYC).", "rev-vdW-DF2 single point of the bulk crystal in our DFT code, with a search for lower electronic states (8 atoms): 5 s on 16 vCPUs (AMD EPYC).", "RPBE single point of the bulk crystal in our DFT code, with a search for lower electronic states (8 atoms): 4 s on 16 vCPUs (AMD EPYC).", "HSE06-D3(BJ) single point of the bulk crystal in our DFT code, with a search for lower electronic states (8 atoms): 83 s on 16 vCPUs (AMD EPYC).", "ωB97M-V single point of the bulk crystal in our DFT code, with a search for lower electronic states (8 atoms): 22 s on one H200."]}